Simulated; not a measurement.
{"formula": "Cs2MgFe(CN)6", "space_group": "Fm-3m", "property": "effective masses", "method": {"name": "r²SCAN without spin–orbit coupling or phonons, as the bare bands' conductivity masses, averaged over each edge's carriers at 300 K", "program": "The DFT code and BoltzTraP2 26.3.1"}, "notes": ["The distance to the next band is the least at one k-point, among the states within 0.1 eV of the edge.", "The remaining notes are on the crystal's structure and ground state.", "The gap in r²SCAN is typically 20 to 30% too narrow, by our tests."], "caution": "Some of these results are doubtful; see the notes after them.", "values": {"electron_mass_mₑ": 2.3, "electron_density_of_states_mass_mₑ": 6.8, "effective_density_of_conduction_states_at_300_K_per_cm3": 4.4e+20, "conduction_bottom_at": "Γ", "distance_to_the_next_conduction_band_eV": 0.0, "hole_mass_mₑ": 3.3, "hole_density_of_states_mass_mₑ": 13, "effective_density_of_valence_states_at_300_K_per_cm3": 1.2e+21, "valence_top_at": "X", "distance_to_the_next_valence_band_eV": 0.0}, "structure": {"cell": {"a": 10.385}, "sites": [["Cs", "8c", 0.25, 0.25, 0.25], ["Mg", "4a", 0, 0, 0], ["Fe", "4b", 0.5, 0.5, 0.5], ["C", "24e", 0.3192, 0, 0], ["N", "24e", 0.2068, 0, 0]], "relaxed_in": "r²SCAN", "starting_structure": "a calculated one from the Materials Project"}, "ground_state": {"method": "r²SCAN", "program": "dft", "energy_above_hull_meV_per_atom": 0, "magnetic_order": "none"}, "notes_on_the_results": {"notes": ["Three bands meet at the conduction bottom.", "Two bands meet at the valence top."], "on_the_method": {"known_error": "We have no test on bands as narrow as its holes', whose masses depend strongly on the functional, and whose real carriers often hop as small polarons."}}, "run_times": {"this_property": ["r²SCAN single point with band energies, 3 runs (16 atoms, 3×3×3 k-mesh): from 5 s (bands at 1 k-point) to 10 s (bands at 13 k-points) on 4 vCPUs (AMD EPYC), summing to 23 s.", "r²SCAN single point with band energies, 4 runs (16 atoms, 3×3×3 k-mesh): from 6 s (bands at 96 k-points) to 11 s (bands at 320 k-points) on 16 vCPUs (AMD EPYC), summing to 35 s.", "BoltzTraP2, band interpolation and Boltzmann transport (16 atoms, 9 bands, 259 irreducible k-points): 11 s on 4 vCPUs (AMD EPYC).", "Together these used 12 vCPU-minutes."]}}